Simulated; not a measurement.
{"formula": "SrPdTe", "space_group": "P-6m2", "property": "relaxed structure and formation energy", "method": {"name": "r²SCAN+rVV10", "program": "our DFT code"}, "notes": ["A learned potential took the relaxation's first steps, and DFT finished it. No distortion of lower symmetry was looked for, except any that an order of spins or orbitals brings, so the crystal may be unstable against one.", "The values with spin–orbit coupling rest on a further run, with no atom moved. All the others leave it out. In our tests on six compounds, our DFT code and VASP differed by 0.01 eV per atom on average in the coupling's effect on the formation energy.", "The hull is built from a list of measured and predicted phases of these elements, in the same method. Most of those were relaxed by a learned potential and then loosely by DFT, which in a few left the potential's cell as it was.", "In our tests the cohesive energies of 22 transition metals missed by 0.4 eV per atom on average, and a compound carries its elements' errors in proportion.", "The states at the Fermi level are averaged over about 0.1 eV."], "values": {"formation_energy_eV_per_atom": -1.277, "energy_above_hull_meV_per_atom": 83, "cohesive_energy_eV_per_atom": 4.24, "band_gap_eV": 0.0, "states_at_fermi_level_per_eV_per_atom": 0.11, "unenhanced_sommerfeld_coefficient_mJ_per_K2_per_mol_of_atoms": 0.26, "density_g_per_cm3": 6.76, "volume_Å3_per_atom": 26.34, "magnetic_order": "none", "formation_energy_with_spin_orbit_eV_per_atom": -1.267, "band_gap_with_spin_orbit_eV": 0.0, "states_at_fermi_level_with_spin_orbit_per_eV_per_atom": 0.11, "dimensions_of_bonding": 3, "is_polar": false, "nearest_neighbours_Å": {"Pd–Te": 2.66, "Sr–Pd": 3.42}, "neighbours": {"Sr": "6 Pd at 3.42 Å and 6 Te at 3.42 Å [SrTe₆ trigonal prism]", "Pd": "3 Te at 2.66 Å and 6 Sr at 3.42 Å [PdTe₃ trigonal plane]", "Te": "3 Pd at 2.66 Å and 6 Sr at 3.42 Å"}, "lowest_mixture_of_other_formulas": [{"formula": "SrTe", "space_group": "Fm-3m", "share_of_atoms": 0.667, "formation_energy_eV_per_atom": -2.04, "structure_is_from": "the Materials Project"}, {"formula": "Pd", "share_of_atoms": 0.333}], "energy_above_that_mixture_meV_per_atom": 83}, "structure": {"cell": {"a": 4.61, "c": 4.294}, "sites": [["Sr", "1a", 0, 0, 0], ["Pd", "1d", "1/3", "2/3", 0.5], ["Te", "1f", "2/3", "1/3", 0.5]], "relaxed_in": "r²SCAN+rVV10", "before_relaxation": {"source": "a calculated one from the Alexandria database", "space_group": "P-6m2", "cell": {"a": 4.654, "c": 4.364}, "sites": [["Sr", "1a", 0, 0, 0], ["Pd", "1d", "1/3", "2/3", 0.5], ["Te", "1f", "2/3", "1/3", 0.5]]}}, "notes_on_the_results": {"notes": ["Through its 6 Te, Sr shares faces with 2 Sr, edges with 6 Sr and 6 Pd, and corners with 12 Sr (Sr–Te–Sr 134°) and 6 Pd. Through its 3 Te, Pd shares edges with 6 Sr, and corners with 6 Sr and 6 Pd (Pd–Te–Pd 120°).", "The formation energy is relative to fcc Sr (ferromagnetic in r²SCAN+rVV10, unlike the real metal; the moments lower that metal by about 8 meV per Sr atom), fcc Pd (ferromagnetic in r²SCAN+rVV10, unlike the real metal; the moments lower that metal by about 10 meV per Pd atom) and trigonal Te.", "Another structure of this formula, one from Alexandria in space group P6_3/mmc, lies 16 meV per atom below the crystal. That structure has a formation energy of −1.293 eV per atom and 26.1 Å³ per atom, and is listed with 6 atoms in its primitive cell. On its own mesh of k-points, that structure's gap is 0.1 eV in r²SCAN+rVV10 (a full calculation, which looks between those k-points, may find it up to 1 eV narrower, or closed).", "No lower state came from starting with parallel spins.", "It has no gap, as the valence and conduction bands overlap, by at least 0.31 eV.", "With spin–orbit coupling it has no gap, as the valence and conduction bands overlap by at least 0.40 eV. Without it there is none, as they overlap by at least 0.31 eV. The two overlaps come from different k-points, so a change in them needn't all be the coupling's."], "on_the_method": {"known_error": "On compounds with a large volume per atom in our tests, it missed measured formation enthalpies by 0.06 eV per atom and volumes by 1.7% on average. Its competing phases and elements may have used any of our builds. Put on one zero, their energies agreed within 0.13 meV per atom in nine of ten, but about one magnetic run in fifty ended in another state."}}, "run_times": {"relaxation_and_ground_state": ["The learned potential PET-MAD, first guess at the structure, which DFT may not use (3 atoms): 12 s on 4 vCPUs (Intel Xeon).", "Our DFT code, r²SCAN+rVV10 single point, 4 runs (3 atoms): from 5 s (8×8×8 k-mesh, light settings) to 13 s (150 k-points, spin-polarised) on 4 vCPUs (Intel Xeon), summing to 33 s.", "Our DFT code, r²SCAN+rVV10 relaxation (3 atoms, 576 k-points, 5 steps): 10 s on 4 vCPUs (Intel Xeon).", "Our DFT code, r²SCAN+rVV10 relaxation (3 atoms, 3,600 k-points, 4 steps): 13 s on 16 vCPUs (Intel Xeon).", "Our DFT code, r²SCAN+rVV10 single point with band energies, 2 runs (3 atoms, 9×9×9 k-mesh): 9 s (bands at 8 k-points) and 14 s (bands at 210 k-points) on 4 vCPUs (Intel Xeon).", "Our DFT code, r²SCAN+rVV10 single point with band energies (3 atoms, 9×9×9 k-mesh, bands at 684 k-points): 12 s on 16 vCPUs (Intel Xeon).", "Our DFT code, r²SCAN+rVV10 single point with density of states (3 atoms, 2,366 k-points): 31 s on 4 vCPUs (Intel Xeon).", "Our DFT code, r²SCAN+rVV10+SOC single point with density of states (3 atoms, 2,366 k-points): 18 s on 16 vCPUs (Intel Xeon).", "Our DFT code, r²SCAN+rVV10+SOC single point with band energies (3 atoms, 2,366 k-points, bands at 9 k-points): 21 s on 16 vCPUs (Intel Xeon).", "Together these used 24 vCPU-minutes."]}}